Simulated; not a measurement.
{"formula": "Sr6Y2Al4O15", "space_group": "C2", "property": "point defect", "of": {"defect": "N on O's site", "site": ["O", "2a", 0, 0.5037, 0]}, "method": {"name": "DD-RSH-CAM supercell at one k-point, with the atoms held where r²SCAN left them after a search in PBEsol, and corrected for its size", "program": "VASP 6.6.1, with our DFT code for the band gap and the permittivities, and pydefect 0.10.1 for the correction", "known_error": "Four deep acceptors' levels were 0.4 to 1.2 eV deeper than measured."}, "notes": ["Each charge's spin was chosen in PBEsol, at a k-point that splits degenerate levels, so a higher one may be the true one. Only the nearest neighbours are listed, so longer bonds may be left out.", "In our tests on nine oxides of Zn, Cd or main-group metals, DD-RSH-CAM's gap was always wider than the measured one, by 0.7 eV on average. So this gap may be too wide, and levels may lie nearer one edge or both than is given.", "The remaining notes are on the crystal's structure and ground state.", "The gap in r²SCAN is typically 20 to 30% too narrow, by our tests."], "caution": "Some of these results are doubtful; see the notes after them.", "values": {"host_band_gap_eV": 7.47, "stable_charges": [1, 0, -1], "transition_levels": [{"charges": "+1/0", "above_valence_band_eV": 2.68, "below_conduction_band_eV": 4.79}, {"charges": "0/-1", "above_valence_band_eV": 3.56, "below_conduction_band_eV": 3.9}]}, "structure": {"cell": {"a": 17.58, "b": 5.733, "c": 7.697, "beta": 90.75}, "sites": [["Sr", "2a", 0, 0, 0], ["Sr", "2b", 0, 0.9351, 0.5], ["Sr", "4c", 0.1591, 0.5644, 0.9671], ["Sr", "4c", 0.1733, 0.5451, 0.5042], ["Y", "4c", 0.157, 0.0404, 0.2463], ["Al", "4c", 0.0131, 0.5004, 0.2267], ["Al", "4c", 0.1907, 0.0521, 0.7561], ["O", "2a", 0, 0.5037, 0], ["O", "4c", 0.0432, 0.2159, 0.272], ["O", "4c", 0.0706, 0.6136, 0.6918], ["O", "4c", 0.0883, 0.7039, 0.2589], ["O", "4c", 0.1371, 0.0324, 0.9481], ["O", "4c", 0.1592, 0.0398, 0.5372], ["O", "4c", 0.2399, 0.3199, 0.7667], ["O", "4c", 0.2393, 0.3293, 0.2269]], "relaxed_in": "r²SCAN", "starting_structure": "a calculated one from the Materials Project"}, "ground_state": {"method": "r²SCAN", "program": "our DFT code", "energy_above_hull_meV_per_atom": 0, "magnetic_order": "none"}, "notes_on_the_results": {"notes": ["Charges from +1 to −1 were calculated, in a supercell of 81 atoms whose images lie 9.6 Å apart. There, at one k-point, VASP relaxed ten defect structures with PBEsol, and then, with r²SCAN, the best at each charge that the defect held. A relaxation stops, often at its first step in the second functional, once it is predicted to gain under 4 meV more in the first or 8 meV in the second, and that gain is counted. One that runs out of steps may have up to 50 meV left. The size correction (after Kumagai and Oba) uses a static permittivity of 12 to 21 by axis. Of three sites it is on the one that is lowest at a charge of −1, by 0.02 and 0.49 eV in PBEsol. Its other charges were started only there, and on another site its levels may differ. Of the eight sites that O has, only three were calculated.", "VASP then ran DD-RSH-CAM on three of the defect's structures and on the perfect cell, with the atoms held. Those are the states that were stable in r²SCAN or might become so, and the hybrid hasn't tested any other charge. The valence-band top is the perfect cell's highest level, moved by r²SCAN's step from its k-point to the true top, and the gap of 7.5 eV is DD-RSH-CAM's by our DFT code. DD-RSH-CAM's share of exact exchange falls from 100% at short range to 31% at long range, which is the inverse of the crystal's electronic permittivity, and is half way between at 0.3 Å.", "As the Fermi level rises through the gap, the defect's charge goes from +1 to 0, then −1. (+1/0) lies 2.68 eV above the valence-band top and 4.79 eV below the conduction-band bottom. (0/−1) lies 3.56 eV above the valence-band top and 3.90 eV below the conduction-band bottom.", "Counting from the valence-band top, the study from r²SCAN's energies, in HSE06's gap of 5.7 eV, has (+1/0) at 1.53 eV; (0/−1) at 2.34 eV. That puts (+1/0) 4.19 eV and (0/−1) 3.38 eV below HSE06's conduction-band bottom.", "At a charge of −1, it has 2 Al at 1.79 Å and 1 Sr at 2.62 Å, where O had 2 Al at 1.76 Å. At a charge of 0, with one unpaired electron and 77% of the atoms' spin on one N, it has 2 Al at 1.82 Å, where O had 2 Al at 1.76 Å. At a charge of +1, with two unpaired electrons and 75% of the atoms' spin on one N, it has 2 Al at 1.86 Å, where O had 2 Al at 1.76 Å.", "At a charge of +1, DD-RSH-CAM leaves a force of 0.9 eV/Å, net of any in the perfect cell, on an atom, so that state might gain up to some tenths of an eV by relaxing."]}, "run_times": {"this_property": ["Our DFT code, r²SCAN DFPT permittivity and Born charges with their ground state (27 atoms, 24 k-points, 48-point k-mesh for the field's response in a reduced basis): 88 s on one H100 GPU.", "Our DFT code, RPA@r²SCAN dielectric matrix at one q-point with its ground state (27 atoms, 3 k-points, 1,618 empty bands, 150 eV screening cutoff): 2.8 min on 16 vCPUs (AMD EPYC).", "Our DFT code, DD-RSH-CAM single point (27 atoms, 15 k-points): 86 s on 16 vCPUs (Intel Xeon).", "Our DFT code, DD-RSH-CAM's screened stand-in single point with band energies (27 atoms, 15 k-points, bands at 3 k-points): 2.6 min on 16 vCPUs (Intel Xeon).", "Our DFT code, r²SCAN single point (27 atoms, 24 k-points): 18 s on 4 vCPUs (Intel Xeon).", "Our DFT code, HSE06 single point with band energies (27 atoms, 15 k-points, bands at 3 k-points): 6.9 min on 16 vCPUs (Intel Xeon).", "Our DFT code, r²SCAN single point with band energies (27 atoms, 50 k-points, bands at 4 k-points): 35 s on 16 vCPUs (Intel Xeon).", "Our DFT code, r²SCAN DFPT Γ-point phonons, permittivity and Born charges with their ground state (27 atoms, 24 k-points, 48-point k-mesh for the field's response in a reduced basis): 33 min on 16 vCPUs (Intel Xeon).", "pydefect, finite-size charge corrections, 11 runs: 2 to 3 s each on 4 vCPUs, summing to 27 s.", "Its runs, timed or not, include those on the perfect crystal, and the semilocal search for the defect's structures."]}}